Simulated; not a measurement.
{"formula": "Rb2MnBr4", "space_group": "I4/mmm", "property": "magnetic ordering temperature, exchange couplings and magnons", "method": {"name": "r²SCAN+U+rVV10 (U = 1.7 eV on Mn) fit to collinear orders' energies, with a classical Monte Carlo", "program": "The DFT code and UppASD 6.0.2", "known_error": "On oxides and fluorides with a U it was mostly too low, and came within a quarter of the measured ordering temperature for 7 of 9 in our first test but only 1 of 11 in a second, where it gave 0.1 to 2 times the measured one, and it was far too high for a ferromagnetic iodide."}, "notes": ["The couplings are from the energies of collinear orders, with the relaxed crystal held. 12 runs were made, in cells of up to 28 atoms. The k-meshes have 12 to 27 points.", "The Curie–Weiss temperature is much rougher than an ordering temperature, and can have the wrong sign where couplings compete.", "A coupling's neighbours are the number of such pairs that an atom of its first site has, on average.", "With the same couplings, quantum spins S would have mean-field and Curie–Weiss temperatures (S + 1)/S times as large as these classical ones.", "With a U the couplings and magnons may still be too strong. Classical spins order too low, which can hide that in the temperature.", "The remaining notes are on the crystal's structure and ground state.", "In our tests on five chlorides and bromides, the gap in r²SCAN with a U was up to 1.5 eV too narrow.", "r²SCAN+U+rVV10 can choose the wrong magnetic order, or give one to a crystal that really has none."], "caution": "Some of these results are doubtful; see the notes after them.", "values": {"neel_temperature_K": 42, "mean_field_temperature_K": 106, "curie_weiss_temperature_K": -122, "model_keeps_the_order": true, "magnon_bandwidth_meV": 11, "fastest_magnon_speed_km_per_s": 6.3, "mean_spins_with_what_they_induce_μB": {"Mn": 5.0}, "chief_couplings": [{"pair": "Mn–Mn", "distance_Å": 5.31, "neighbours": 4, "spins": "opposed", "J_meV": -7.35}, {"pair": "Mn–Mn", "distance_Å": 7.51, "neighbours": 4, "spins": "parallel", "J_meV": -0.48}, {"pair": "Mn–Mn", "distance_Å": 9.23, "neighbours": 8, "spins": "half opposed", "J_meV": -0.02}]}, "structure": {"cell": {"a": 5.307, "c": 16.857}, "sites": [["Rb", "4e", 0, 0, 0.3596], ["Mn", "2a", 0, 0, 0], ["Br", "4c", 0, 0.5, 0], ["Br", "4e", 0, 0, 0.1596]], "relaxed_in": "r²SCAN+U+rVV10 (U = 1.7 eV on Mn)", "starting_structure": "a calculated one from the Materials Project"}, "ground_state": {"method": "r²SCAN+U+rVV10", "program": "dft", "energy_above_hull_meV_per_atom": 10, "magnetic_order": "antiferromagnetic"}, "notes_on_the_results": {"notes": ["They are fitted to E = −Σ J e·e over pairs of unit vectors, so a positive J favours parallel spins. There are 3 couplings, out to 9.2 Å, which take in those of longer bonds. The fit misses the energies by 0.07 meV per spin, where those energies span 30 meV per spin.", "All of one atom's couplings add up to: Mn +27.5 meV. In such a sum each counts as positive where it favours this order. In the model, parallel spins lie 30 meV per spin above this order, with the structure held.", "In the model this order is stable against every small turn, so no spiral, canting or other order lies lower.", "In one direction its order has next to no stiffness, since its layers or chains are hardly coupled or since couplings cancel, and a lone layer or chain of such spins never quite orders. So the Monte Carlo's figure is only an estimate: the temperature at which the order spreads across the finite sample that was simulated, or across one of its layers. Whether and where the real crystal orders would depend on its anisotropy and on quantum fluctuations, which are left out.", "The magnons are from linear spin-wave theory without anisotropy. The long waves' speed in the slowest direction couldn't be settled."]}, "run_times": {"this_property": ["r²SCAN+U+rVV10 single point, 6 runs (14 atoms, spin-polarised): from 9 s (18 k-points) to 21 s (25 k-points) on 4 vCPUs (AMD EPYC), summing to 1.7 min.", "r²SCAN+U+rVV10 single point, 6 runs (28 atoms, 12 k-points, spin-polarised): 11 to 14 s each on 16 vCPUs (AMD EPYC), summing to 78 s.", "UppASD, classical Heisenberg Monte Carlo temperature scan with the model's ground state and spin waves (2 spins and 16 couplings per cell, supercells of some thousands of spins): 31 s on 16 vCPUs (AMD EPYC).", "Together these used 36 vCPU-minutes."]}}